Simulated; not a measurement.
{"material": "AuGa on 6H-SiC(000-1)", "family": "contacts to silicon carbide", "design": {"semiconductor": "6H-SiC", "face": "(000-1)", "contact": "AuGa"}, "name": "AuGa on 6H-SiC(000-1)", "semiconductor": "6H-SiC", "semiconductor_face": "(000-1)", "contact": "AuGa", "contact_structure": "relaxed from COD 9008926", "contact_space_group": "Pnma", "spin": "none, so any magnetic order is left out", "terminating_element": null, "segregated_element": null, "method": "Periodic cells of alternating semiconductor and contact, each with two interfaces and its own orientation of the contact, which takes the strain. The learned potential PET-MAD chose each cell's endings and arrangement. Our DFT code then relaxed all but the semiconductor's middle in r²SCAN (PAW, 480 eV). A barrier joins r²SCAN's Fermi level to the bulk's HSE06 band edges through the electrostatic potential in that middle, with spin–orbit coupling in the valence edge. It is the named face's, and the interface energy is the mean of that face's and the opposite one's. The interface energy is against the bulk semiconductor and the strained contact, whose strain energy is the learned potential's, at the chemical potentials given, which are in the middle of any range that is left free, and against the pure element for any added atoms. That with no reservoir has each cell at the potentials that favour it least, of those that the two crystals allow. A relaxation has settled once its forces are under 0.12 eV/Å and the next step promises under 0.03 eV, or once they are under 0.35 eV/Å and two steps have gained under 0.03 eV.", "check_against_measurements": {"summary": "This method failed its comparison with measurements on such contacts. Against 8 published barriers of cleanly laid or reacted contacts on bare 6H-SiC, it was 0.39 eV off (root mean square), and 0.18 eV too high on average. Seven more, on oxygen-covered 3C-SiC, were 0.71 eV too low. Over all 15, the difference between two contacts was 0.51 eV off, which is worse than the 0.41 eV of predicting none, and had the right sign in only 12 of 23 pairs that differ by 0.2 eV or more. Most compounds, and interface energies, are unchecked. The calculated gaps are 0.11 to 0.14 eV under the measured ones in Hara's thesis (Kyoto University). So these values are this method's, and aren't known to be a real contact's.", "properties": {}}, "notes": ["on this polar face the barrier is rough, as the potential's slope in the semiconductor's middle is followed in a straight line to the face", "every interface is clean and at 0 K; the search lets the outer 3 to 4 Å of each crystal mix, which for a reactive metal can take up most or all of the contact, as that may be only 11 Å thick", "the search is short and can miss the lowest arrangement, and the barriers have no image lowering or band bending", "the k-mesh is shifted to leave out the zone's centre, so states at a band's very edge aren't sampled; a negative barrier means that the Fermi level lies in the band, and its size is rough", "VASP supplied the band edges' small steps from the k-mesh to the true extrema, and the spin–orbit shift", "the search could add or remove outer atoms, so the element that meets the contact needn't be the one that usually ends this face"], "electron_barrier_eV": 1.98, "hole_barrier_eV": 0.93, "hse06_band_gap_eV": 2.91, "interface_energy_J_per_m2": 1.55, "interface_energy_with_no_reservoir_J_per_m2": 1.67, "values_are": "means over the cells", "cells_without_a_result": 0, "barrier_standard_error_eV": 0.19, "barrier_standard_error_is": "from the 0.27 eV by which such a contact's cells usually scatter", "chemical_potentials_against_the_elements_eV": {"Si": -0.36, "C": -0.36, "Au": -0.22, "Ga": -0.22}, "cells": [{"contact_face": "(100)", "contact_strains_percent": [-1.5, -3.1], "area_angstrom2": 65.6, "formula": "C72Au30Ga36Si72", "electron_barrier_eV": 1.93, "hole_barrier_eV": 0.98, "interface_energy_J_per_m2": 1.46, "rough_electron_barrier_at_the_opposite_face_eV": 1.08, "k_mesh": [4, 4, 1], "largest_force_eV_per_angstrom": 0.068, "relaxation_settled": true, "thickest_mixed_layer_angstrom": 0.0, "contact_atoms": 66, "contact_atoms_over_3.6_angstrom_from_the_semiconductors": 50, "structure_from_the_learned_potential": {"lattice_angstrom": [[6.153, 0.0, 0.0], [0.0, 10.658, 0.0], [-0.012, -1.783, 40.97]], "species": ["Ga", "Ga", "Ga", "Au", "Au", "Au", "Au", "Au", "Au", "Ga", "Ga", "Ga", "Ga", "Ga", "Ga", "Si", "Si", "Si", "Si", "Si", "Si", "Si", "Si", "C", "C", "C", "C", "C", "C", "C", "C", "Si", "Si", "Si", "Si", "Si", "Si", "Si", "Si", "C", "C", "C", "C", "C", "C", "C", "C", "Si", "Si", "Si", "Si", "Si", "Si", "Si", "Si", "C", "C", "C", "C", "C", "C", "C", "C", "Si", "Si", "Si", "Si", "Si", "Si", "Si", "Si", "C", "C", "C", "C", "C", "C", "C", "C", "Si", "Si", "Si", "Si", "Si", "Si", "Si", "Si", "C", "C", "C", "C", "C", "C", "C", "C", "Si", "Si", "Si", "Si", "Si", "Si", "Si", "Si", "C", "C", "C", "C", "C", "C", "C", "C", "Si", "Si", "Si", "Si", "Si", "Si", "Si", "Si", "C", "C", "C", "C", "C", "C", "C", "C", "Si", "Si", "Si", "Si", "Si", "Si", "Si", "Si", "C", "C", "C", "C", "C", "C", "C", "C", "Si", "Si", "Si", "Si", "Si", "Si", "Si", "Si", "C", "C", "C", "C", "C", "C", "C", "C", "Ga", "Ga", "Ga", "Ga", "Ga", "Ga", "Au", "Au", "Au", "Au", "Au", "Au", "Ga", "Ga", "Ga", "Ga", "Ga", "Ga", "Au", "Au", "Au", "Au", "Au", "Au", "Ga", "Ga", "Ga", "Ga", "Ga", "Ga", "Au", "Au", "Au", "Au", "Au", "Au", "Ga", "Ga", "Ga", "Ga", "Ga", "Ga", "Au", "Au", "Au", "Au", "Au", "Au", "Ga", "Ga", "Ga"], "cartesian_positions_angstrom": [[0.784, 0.516, -15.379], [0.783, 8.443, -15.295], [6.079, 4.427, -15.157], [1.826, 6.172, -14.627], [1.865, 2.73, -14.568], [4.436, 0.924, -14.61], [4.429, 7.961, -14.569], [1.417, 9.813, -12.917], [4.76, 4.394, -12.894], [5.983, 6.717, -12.886], [6.046, 2.07, -12.876], [4.877, 9.783, -12.822], [2.151, 4.48, -12.725], [2.763, 7.548, -12.709], [2.866, 1.387, -12.683], [4.606, 4.435, -10.431], [1.537, 9.778, -10.428], [6.147, 7.086, -10.418], [0.004, 1.794, -10.402], [4.626, 9.77, -10.386], [1.561, 4.442, -10.376], [3.063, 7.126, -10.365], [3.072, 1.767, -10.339], [0.011, 8.869, -9.787], [4.6, 6.213, -9.782], [6.156, 3.569, -9.778], [4.629, 0.89, -9.759], [3.074, 8.908, -9.761], [1.521, 0.882, -9.754], [1.533, 6.22, -9.755], [3.091, 3.544, -9.743], [0.005, 8.877, -7.88], [4.611, 6.216, -7.878], [6.154, 3.558, -7.875], [3.077, 8.894, -7.867], [1.532, 0.887, -7.863], [4.622, 0.889, -7.861], [1.535, 6.22, -7.863], [3.082, 3.552, -7.858], [4.615, 7.994, -7.264], [1.537, 2.667, -7.254], [6.149, 5.332, -7.254], [1.541, 7.997, -7.254], [6.153, 10.65, -7.25], [3.076, 5.331, -7.252], [3.077, 0.008, -7.25], [4.622, 2.665, -7.249], [6.152, 5.331, -5.351], [1.54, 7.995, -5.351], [0.001, -0.002, -5.349], [1.538, 2.666, -5.351], [3.078, 5.33, -5.35], [4.617, 7.994, -5.356], [3.078, 10.661, -5.349], [4.619, 2.665, -5.348], [4.615, 6.219, -4.724], [6.154, 8.88, -4.723], [4.617, 0.888, -4.722], [6.155, 3.554, -4.722], [1.538, 6.218, -4.724], [3.078, 8.883, -4.724], [1.538, 0.888, -4.723], [3.078, 3.552, -4.724], [4.615, 6.217, -2.831], [6.153, 8.882, -2.831], [4.615, 0.888, -2.831], [6.153, 3.553, -2.831], [1.538, 6.217, -2.831], [3.077, 8.882, -2.831], [1.538, 0.888, -2.831], [3.077, 3.553, -2.831], [3.077, 7.105, -2.204], [4.615, 9.77, -2.204], [3.077, 1.776, -2.204], [4.615, 4.441, -2.204], [6.153, 7.105, -2.204], [1.538, 9.77, -2.204], [6.153, 1.776, -2.204], [1.538, 4.441, -2.204], [3.077, 7.105, -0.317], [4.615, 9.77, -0.317], [3.077, 1.776, -0.317], [4.615, 4.441, -0.317], [6.153, 7.105, -0.317], [1.538, 9.77, -0.317], [6.153, 1.776, -0.317], [1.538, 4.441, -0.317], [6.153, 5.329, 0.307], [1.538, 7.993, 0.307], [0.0, 0.0, 0.307], [1.538, 2.664, 0.307], [3.077, 5.329, 0.307], [4.615, 7.993, 0.307], [3.077, 10.658, 0.307], [4.615, 2.664, 0.307], [6.153, 5.329, 2.2], [1.538, 7.993, 2.2], [0.0, 0.0, 2.2], [1.538, 2.664, 2.2], [3.077, 5.329, 2.2], [4.615, 7.993, 2.2], [3.077, 10.658, 2.2], [4.615, 2.664, 2.2], [3.077, 7.105, 2.831], [4.615, 9.77, 2.831], [3.077, 1.776, 2.831], [4.615, 4.441, 2.831], [6.153, 7.105, 2.831], [1.538, 9.77, 2.831], [6.153, 1.776, 2.831], [1.538, 4.441, 2.831], [3.078, 7.099, 4.727], [4.615, 9.765, 4.723], [3.077, 1.777, 4.721], [4.614, 4.442, 4.723], [6.153, 7.101, 4.729], [1.538, 9.764, 4.724], [6.152, 1.777, 4.717], [1.54, 4.441, 4.724], [4.615, 6.214, 5.36], [6.152, 8.877, 5.352], [4.616, 0.888, 5.336], [6.152, 3.554, 5.34], [1.539, 6.213, 5.358], [3.078, 8.874, 5.35], [1.536, 0.886, 5.334], [3.078, 3.554, 5.347], [4.617, 0.886, 7.225], [1.533, 0.882, 7.222], [6.149, 3.556, 7.231], [3.081, 3.559, 7.243], [3.082, 8.869, 7.248], [6.146, 8.872, 7.252], [1.54, 6.208, 7.261], [4.614, 6.216, 7.264], [3.078, -0.002, 7.824], [1.536, 2.664, 7.819], [6.147, 10.652, 7.852], [4.619, 2.659, 7.853], [1.536, 7.99, 7.865], [6.15, 5.323, 7.878], [3.081, 5.328, 7.896], [4.616, 7.986, 7.899], [3.076, 0.005, 9.709], [1.533, 2.657, 9.701], [4.621, 2.658, 9.758], [6.15, -0.002, 9.762], [1.536, 7.993, 9.765], [6.135, 5.321, 9.793], [3.092, 5.329, 9.832], [4.619, 7.977, 9.841], [1.544, 0.889, 10.278], [3.071, 3.529, 10.33], [3.071, 8.896, 10.338], [4.604, 0.883, 10.354], [0.011, 3.539, 10.358], [1.532, 6.214, 10.367], [0.01, 8.882, 10.39], [4.621, 6.207, 10.452], [2.847, 3.185, 12.256], [2.836, 9.244, 12.265], [4.316, 0.877, 12.349], [1.324, 6.222, 12.324], [0.21, 3.272, 12.352], [0.207, 9.137, 12.386], [1.412, 0.884, 12.484], [4.911, 6.2, 12.675], [4.564, 2.802, 14.056], [4.559, 9.628, 14.08], [2.12, 4.668, 14.148], [2.128, 7.752, 14.151], [0.245, 0.888, 14.741], [5.706, 4.877, 14.92], [5.693, 7.537, 14.909], [2.917, 6.211, 16.065], [2.809, 9.754, 15.929], [2.808, 2.682, 15.916], [5.181, 6.215, 17.191], [5.235, 9.798, 16.906], [5.261, 2.631, 16.843], [1.304, 7.99, 17.031], [1.416, 0.888, 17.055], [1.326, 4.444, 17.068], [3.674, 8.099, 18.262], [3.844, 0.925, 18.188], [3.747, 4.271, 18.249], [0.729, 6.227, 19.128], [0.579, 9.712, 19.035], [0.502, 2.668, 19.044], [4.405, 6.186, 20.115], [4.413, 9.813, 20.245], [4.405, 2.615, 20.393], [2.065, 8.03, 20.38], [2.065, 0.883, 20.086], [2.066, 4.361, 20.271], [5.774, 7.96, 21.422], [5.971, 0.845, 21.449], [5.855, 4.488, 21.442], [2.847, 6.154, 22.236], [2.754, 9.866, 22.273], [2.635, 2.596, 22.298], [5.173, 6.261, 23.505], [5.135, 9.699, 23.451], [5.108, 2.672, 23.408], [1.344, 7.964, 23.39], [1.234, 0.859, 23.597], [1.274, 4.453, 23.491], [3.57, 7.975, 24.657], [3.674, 0.912, 24.552], [3.665, 4.425, 24.547]]}, "structure_relaxed_in_r2scan": {"lattice_angstrom": [[6.153, 0.0, 0.0], [0.0, 10.658, 0.0], [-0.031, -1.791, 40.912]], "species": ["Ga", "Ga", "Ga", "Au", "Au", "Au", "Au", "Au", "Au", "Ga", "Ga", "Ga", "Ga", "Ga", "Ga", "Si", "Si", "Si", "Si", "Si", "Si", "Si", "Si", "C", "C", "C", "C", "C", "C", "C", "C", "Si", "Si", "Si", "Si", "Si", "Si", "Si", "Si", "C", "C", "C", "C", "C", "C", "C", "C", "Si", "Si", "Si", "Si", "Si", "Si", "Si", "Si", "C", "C", "C", "C", "C", "C", "C", "C", "Si", "Si", "Si", "Si", "Si", "Si", "Si", "Si", "C", "C", "C", "C", "C", "C", "C", "C", "Si", "Si", "Si", "Si", "Si", "Si", "Si", "Si", "C", "C", "C", "C", "C", "C", "C", "C", "Si", "Si", "Si", "Si", "Si", "Si", "Si", "Si", "C", "C", "C", "C", "C", "C", "C", "C", "Si", "Si", "Si", "Si", "Si", "Si", "Si", "Si", "C", "C", "C", "C", "C", "C", "C", "C", "Si", "Si", "Si", "Si", "Si", "Si", "Si", "Si", "C", "C", "C", "C", "C", "C", "C", "C", "Si", "Si", "Si", "Si", "Si", "Si", "Si", "Si", "C", "C", "C", "C", "C", "C", "C", "C", "Ga", "Ga", "Ga", "Ga", "Ga", "Ga", "Au", "Au", "Au", "Au", "Au", "Au", "Ga", "Ga", "Ga", "Ga", "Ga", "Ga", "Au", "Au", "Au", "Au", "Au", "Au", "Ga", "Ga", "Ga", "Ga", "Ga", "Ga", "Au", "Au", "Au", "Au", "Au", "Au", "Ga", "Ga", "Ga", "Ga", "Ga", "Ga", "Au", "Au", "Au", "Au", "Au", "Au", "Ga", "Ga", "Ga"], "cartesian_positions_angstrom": [[0.803, 0.537, -15.32], [0.783, 8.432, -15.227], [6.056, 4.436, -15.122], [1.847, 6.127, -14.669], [1.902, 2.796, -14.59], [4.461, 0.978, -14.57], [4.422, 7.902, -14.518], [1.438, 9.813, -12.97], [4.695, 4.392, -12.909], [6.006, 6.733, -12.867], [6.078, 2.074, -12.864], [4.832, 9.77, -12.833], [2.079, 4.491, -12.698], [2.73, 7.49, -12.712], [2.829, 1.406, -12.701], [4.594, 4.436, -10.43], [1.544, 9.779, -10.449], [6.159, 7.088, -10.414], [0.01, 1.79, -10.41], [4.633, 9.771, -10.4], [1.548, 4.445, -10.358], [3.066, 7.116, -10.369], [3.078, 1.77, -10.358], [0.019, 8.873, -9.796], [4.609, 6.211, -9.782], [6.145, 3.567, -9.782], [4.632, 0.89, -9.767], [3.079, 8.901, -9.773], [1.53, 0.881, -9.762], [1.536, 6.219, -9.739], [3.083, 3.546, -9.744], [0.011, 8.876, -7.888], [4.612, 6.214, -7.88], [6.151, 3.559, -7.878], [3.078, 8.892, -7.878], [1.533, 0.882, -7.872], [4.624, 0.888, -7.87], [1.537, 6.218, -7.858], [3.083, 3.55, -7.86], [4.618, 7.994, -7.264], [1.535, 2.662, -7.254], [6.15, 5.329, -7.248], [1.544, 7.995, -7.25], [6.154, 10.648, -7.25], [3.078, 5.327, -7.246], [3.08, 0.004, -7.25], [4.622, 2.661, -7.246], [6.152, 5.328, -5.351], [1.541, 7.995, -5.353], [0.0, -0.005, -5.352], [1.536, 2.663, -5.353], [3.078, 5.328, -5.35], [4.617, 7.993, -5.359], [3.078, 10.659, -5.352], [4.618, 2.662, -5.35], [4.615, 6.219, -4.724], [6.154, 8.88, -4.724], [4.617, 0.888, -4.723], [6.154, 3.554, -4.722], [1.538, 6.218, -4.724], [3.079, 8.883, -4.726], [1.538, 0.888, -4.724], [3.077, 3.551, -4.725], [4.615, 6.217, -2.831], [6.153, 8.882, -2.831], [4.615, 0.888, -2.831], [6.153, 3.553, -2.831], [1.538, 6.217, -2.831], [3.077, 8.882, -2.831], [1.538, 0.888, -2.831], [3.077, 3.553, -2.831], [3.077, 7.105, -2.204], [4.615, 9.77, -2.204], [3.077, 1.776, -2.204], [4.615, 4.441, -2.204], [6.153, 7.105, -2.204], [1.538, 9.77, -2.204], [6.153, 1.776, -2.204], [1.538, 4.441, -2.204], [3.077, 7.105, -0.317], [4.615, 9.77, -0.317], [3.077, 1.776, -0.317], [4.615, 4.441, -0.317], [6.153, 7.105, -0.317], [1.538, 9.77, -0.317], [6.153, 1.776, -0.317], [1.538, 4.441, -0.317], [6.153, 5.329, 0.307], [1.538, 7.993, 0.307], [0.0, 0.0, 0.307], [1.538, 2.664, 0.307], [3.077, 5.329, 0.307], [4.615, 7.993, 0.307], [3.077, 10.658, 0.307], [4.615, 2.664, 0.307], [6.153, 5.329, 2.2], [1.538, 7.993, 2.2], [0.0, 0.0, 2.2], [1.538, 2.664, 2.2], [3.077, 5.329, 2.2], [4.615, 7.993, 2.2], [3.077, 10.658, 2.2], [4.615, 2.664, 2.2], [3.077, 7.105, 2.831], [4.615, 9.77, 2.831], [3.077, 1.776, 2.831], [4.615, 4.441, 2.831], [6.153, 7.105, 2.831], [1.538, 9.77, 2.831], [6.153, 1.776, 2.831], [1.538, 4.441, 2.831], [3.08, 7.101, 4.728], [4.618, 9.766, 4.724], [3.079, 1.777, 4.722], [4.617, 4.444, 4.724], [6.155, 7.102, 4.73], [1.54, 9.764, 4.725], [6.155, 1.778, 4.719], [1.541, 4.442, 4.724], [4.618, 6.215, 5.359], [6.154, 8.876, 5.354], [4.62, 0.887, 5.339], [6.155, 3.554, 5.343], [1.542, 6.213, 5.359], [3.081, 8.874, 5.352], [1.539, 0.884, 5.336], [3.081, 3.554, 5.348], [4.624, 0.886, 7.227], [1.54, 0.882, 7.223], [6.156, 3.555, 7.232], [3.085, 3.556, 7.242], [3.087, 8.87, 7.247], [6.152, 8.872, 7.25], [1.544, 6.209, 7.259], [4.621, 6.216, 7.261], [3.083, -0.002, 7.83], [1.541, 2.659, 7.831], [6.158, 10.651, 7.856], [4.625, 2.659, 7.853], [1.541, 7.988, 7.867], [6.155, 5.321, 7.882], [3.088, 5.327, 7.892], [4.622, 7.985, 7.9], [3.083, 0.004, 9.711], [1.54, 2.656, 9.717], [4.633, 2.661, 9.752], [6.164, -0.006, 9.762], [1.539, 7.995, 9.763], [6.149, 5.322, 9.798], [3.103, 5.331, 9.814], [4.63, 7.98, 9.833], [1.557, 0.889, 10.308], [3.082, 3.532, 10.329], [3.079, 8.898, 10.341], [4.617, 0.883, 10.341], [0.017, 3.539, 10.377], [1.547, 6.218, 10.368], [0.014, 8.887, 10.402], [4.633, 6.211, 10.449], [2.874, 3.26, 12.248], [2.867, 9.183, 12.26], [4.411, 0.876, 12.304], [1.427, 6.225, 12.325], [0.194, 3.319, 12.373], [0.205, 9.103, 12.4], [1.423, 0.896, 12.528], [4.945, 6.192, 12.656], [4.529, 2.732, 14.047], [4.538, 9.697, 14.078], [2.015, 4.57, 14.153], [2.029, 7.856, 14.161], [0.24, 0.899, 14.784], [5.638, 4.864, 14.904], [5.625, 7.545, 14.898], [2.84, 6.219, 15.969], [2.765, 9.743, 15.932], [2.763, 2.672, 15.906], [5.069, 6.198, 17.138], [5.173, 9.797, 16.935], [5.192, 2.638, 16.878], [1.223, 7.956, 17.043], [1.365, 0.878, 17.086], [1.252, 4.467, 17.035], [3.626, 8.091, 18.234], [3.777, 0.924, 18.197], [3.646, 4.294, 18.214], [0.666, 6.216, 19.09], [0.589, 9.736, 19.03], [0.554, 2.686, 19.017], [4.391, 6.205, 20.077], [4.405, 9.776, 20.226], [4.419, 2.634, 20.294], [2.065, 8.025, 20.351], [2.081, 0.888, 20.149], [2.078, 4.388, 20.29], [5.816, 7.926, 21.428], [5.921, 0.844, 21.427], [5.826, 4.502, 21.418], [2.907, 6.179, 22.227], [2.798, 9.839, 22.271], [2.71, 2.596, 22.265], [5.243, 6.275, 23.545], [5.181, 9.664, 23.454], [5.141, 2.667, 23.388], [1.406, 7.975, 23.403], [1.253, 0.853, 23.526], [1.294, 4.445, 23.404], [3.605, 7.967, 24.692], [3.69, 0.886, 24.501], [3.659, 4.451, 24.472]]}}, {"contact_face": "(001)", "contact_strains_percent": [-0.7, -1.5], "area_angstrom2": 65.6, "formula": "C72Au24Ga27Si72", "electron_barrier_eV": 2.02, "hole_barrier_eV": 0.89, "interface_energy_J_per_m2": 1.64, "rough_electron_barrier_at_the_opposite_face_eV": 1.31, "k_mesh": [4, 4, 1], "largest_force_eV_per_angstrom": 0.104, "relaxation_settled": true, "thickest_mixed_layer_angstrom": 0.0, "contact_atoms": 51, "contact_atoms_over_3.6_angstrom_from_the_semiconductors": 35, "structure_from_the_learned_potential": {"lattice_angstrom": [[6.153, 0.0, 0.0], [0.0, 10.658, 0.0], [1.217, -0.054, 37.472]], "species": ["Ga", "Ga", "Ga", "Ga", "Ga", "Au", "Au", "Au", "Au", "Au", "Au", "Ga", "Ga", "Ga", "Ga", "Si", "Si", "Si", "Si", "Si", "Si", "Si", "Si", "C", "C", "C", "C", "C", "C", "C", "C", "Si", "Si", "Si", "Si", "Si", "Si", "Si", "Si", "C", "C", "C", "C", "C", "C", "C", "C", "Si", "Si", "Si", "Si", "Si", "Si", "Si", "Si", "C", "C", "C", "C", "C", "C", "C", "C", "Si", "Si", "Si", "Si", "Si", "Si", "Si", "Si", "C", "C", "C", "C", "C", "C", "C", "C", "Si", "Si", "Si", "Si", "Si", "Si", "Si", "Si", "C", "C", "C", "C", "C", "C", "C", "C", "Si", "Si", "Si", "Si", "Si", "Si", "Si", "Si", "C", "C", "C", "C", "C", "C", "C", "C", "Si", "Si", "Si", "Si", "Si", "Si", "Si", "Si", "C", "C", "C", "C", "C", "C", "C", "C", "Si", "Si", "Si", "Si", "Si", "Si", "Si", "Si", "C", "C", "C", "C", "C", "C", "C", "C", "Si", "Si", "Si", "Si", "Si", "Si", "Si", "Si", "C", "C", "C", "C", "C", "C", "C", "C", "Ga", "Ga", "Ga", "Ga", "Ga", "Ga", "Au", "Au", "Au", "Au", "Au", "Au", "Ga", "Ga", "Ga", "Ga", "Ga", "Ga", "Au", "Au", "Au", "Au", "Au", "Au", "Ga", "Ga", "Ga", "Ga", "Ga", "Ga", "Au", "Au", "Au", "Au", "Au", "Au"], "cartesian_positions_angstrom": [[3.099, 7.141, -15.457], [2.342, 3.578, -15.481], [2.391, 10.613, -15.47], [0.276, 8.733, -14.832], [0.219, 5.434, -14.857], [4.801, 0.288, -14.373], [4.731, 3.198, -14.373], [1.666, 10.046, -12.966], [1.601, 4.155, -12.966], [2.928, 7.105, -12.898], [6.158, 7.066, -12.876], [3.01, 1.78, -12.84], [0.198, 1.763, -12.834], [4.365, 5.004, -12.674], [4.407, 9.165, -12.663], [1.542, 4.417, -10.465], [1.551, 9.798, -10.457], [6.152, 7.105, -10.419], [3.051, 7.108, -10.405], [0.001, 1.776, -10.397], [3.1, 1.78, -10.376], [4.617, 9.743, -10.338], [4.609, 4.469, -10.339], [1.529, 6.192, -9.782], [6.151, 3.557, -9.773], [0.029, 8.885, -9.766], [4.625, 0.874, -9.756], [1.548, 0.901, -9.759], [3.053, 8.88, -9.746], [3.077, 3.554, -9.751], [4.604, 6.254, -9.737], [1.535, 6.209, -7.886], [0.002, 3.557, -7.877], [0.011, 8.883, -7.875], [1.542, 0.892, -7.873], [3.069, 8.882, -7.865], [3.073, 3.556, -7.866], [4.611, 6.231, -7.861], [4.619, 0.887, -7.864], [6.15, 5.33, -7.25], [4.616, 2.667, -7.253], [1.538, 7.984, -7.248], [1.536, 2.667, -7.246], [3.075, 5.332, -7.246], [4.617, 8.006, -7.247], [0.006, 10.659, -7.249], [3.077, 10.66, -7.247], [6.154, 5.33, -5.352], [1.539, 7.99, -5.352], [0.003, 0.0, -5.352], [1.538, 2.666, -5.35], [3.076, 5.331, -5.35], [4.618, 7.998, -5.351], [3.077, 10.66, -5.35], [4.617, 2.665, -5.353], [4.616, 6.219, -4.722], [6.155, 8.883, -4.719], [4.617, 0.888, -4.721], [6.153, 3.553, -4.721], [1.538, 6.216, -4.719], [3.076, 8.882, -4.721], [1.539, 0.89, -4.72], [3.078, 3.553, -4.722], [4.615, 6.217, -2.831], [6.153, 8.882, -2.831], [4.615, 0.888, -2.831], [6.153, 3.553, -2.831], [1.538, 6.217, -2.831], [3.077, 8.882, -2.831], [1.538, 0.888, -2.831], [3.077, 3.553, -2.831], [3.077, 7.105, -2.204], [4.615, 9.77, -2.204], [3.077, 1.776, -2.204], [4.615, 4.441, -2.204], [6.153, 7.105, -2.204], [1.538, 9.77, -2.204], [6.153, 1.776, -2.204], [1.538, 4.441, -2.204], [3.077, 7.105, -0.317], [4.615, 9.77, -0.317], [3.077, 1.776, -0.317], [4.615, 4.441, -0.317], [6.153, 7.105, -0.317], [1.538, 9.77, -0.317], [6.153, 1.776, -0.317], [1.538, 4.441, -0.317], [6.153, 5.329, 0.307], [1.538, 7.993, 0.307], [0.0, 0.0, 0.307], [1.538, 2.664, 0.307], [3.077, 5.329, 0.307], [4.615, 7.993, 0.307], [3.077, 10.658, 0.307], [4.615, 2.664, 0.307], [6.153, 5.329, 2.2], [1.538, 7.993, 2.2], [0.0, 0.0, 2.2], [1.538, 2.664, 2.2], [3.077, 5.329, 2.2], [4.615, 7.993, 2.2], [3.077, 10.658, 2.2], [4.615, 2.664, 2.2], [3.077, 7.105, 2.831], [4.615, 9.77, 2.831], [3.077, 1.776, 2.831], [4.615, 4.441, 2.831], [6.153, 7.105, 2.831], [1.538, 9.77, 2.831], [6.153, 1.776, 2.831], [1.538, 4.441, 2.831], [3.077, 7.104, 4.726], [4.615, 9.767, 4.726], [3.077, 1.775, 4.724], [4.615, 4.44, 4.722], [6.154, 7.102, 4.725], [1.539, 9.766, 4.724], [6.153, 1.773, 4.726], [1.538, 4.44, 4.724], [4.614, 6.214, 5.349], [6.154, 8.878, 5.346], [4.612, 0.885, 5.35], [6.152, 3.551, 5.344], [1.54, 6.216, 5.35], [3.076, 8.881, 5.349], [1.541, 0.882, 5.346], [3.078, 3.553, 5.344], [3.078, 3.552, 7.239], [0.0, 8.876, 7.244], [1.544, 0.878, 7.244], [6.149, 3.55, 7.238], [3.077, 8.881, 7.248], [4.614, 6.212, 7.248], [4.608, 0.881, 7.25], [1.54, 6.217, 7.25], [1.54, 2.66, 7.83], [-0.001, -0.003, 7.849], [4.612, 7.989, 7.854], [0.003, 5.326, 7.855], [4.61, 2.659, 7.859], [1.542, 7.993, 7.864], [3.075, 5.325, 7.873], [3.078, 10.648, 7.892], [1.534, 2.664, 9.719], [0.001, 10.65, 9.749], [4.608, 7.995, 9.758], [4.616, 2.666, 9.773], [0.009, 5.319, 9.769], [1.545, 7.998, 9.781], [3.073, 5.329, 9.791], [3.08, 10.638, 9.834], [0.01, 3.544, 10.321], [6.149, 8.885, 10.335], [1.532, 0.894, 10.333], [4.628, 0.882, 10.369], [4.626, 6.21, 10.348], [3.063, 3.542, 10.357], [1.533, 6.218, 10.374], [3.08, 8.859, 10.42], [1.297, 1.151, 12.274], [4.755, 6.372, 12.326], [4.834, 1.039, 12.356], [6.039, 8.718, 12.331], [2.774, 3.518, 12.34], [1.417, 6.499, 12.373], [6.1, 3.485, 12.527], [3.282, 8.635, 12.68], [3.064, 5.407, 13.947], [3.056, 1.483, 14.058], [0.838, 10.153, 14.125], [6.084, 5.504, 14.512], [4.829, 3.168, 14.764], [4.325, 9.986, 14.779], [4.054, 7.367, 15.293], [1.594, 8.774, 16.136], [1.658, 1.655, 16.16], [1.919, 5.234, 16.211], [6.006, 6.953, 16.988], [5.881, 10.554, 16.834], [6.073, 3.507, 16.967], [2.791, 7.15, 17.797], [2.918, 10.514, 17.752], [2.862, 3.423, 17.817], [4.792, 8.777, 18.465], [4.748, 1.702, 18.31], [4.655, 5.227, 18.438], [0.711, 7.006, 19.55], [0.957, 10.615, 19.337], [0.962, 3.472, 19.512], [2.789, 8.63, 20.33], [2.832, 1.695, 20.32], [2.757, 5.501, 20.319], [5.76, 9.005, 20.866], [5.778, 1.655, 20.676], [5.641, 5.073, 20.892]]}, "structure_relaxed_in_r2scan": {"lattice_angstrom": [[6.153, 0.0, 0.0], [0.0, 10.658, 0.0], [1.232, -0.077, 37.359]], "species": ["Ga", "Ga", "Ga", "Ga", "Ga", "Au", "Au", "Au", "Au", "Au", "Au", "Ga", "Ga", "Ga", "Ga", "Si", "Si", "Si", "Si", "Si", "Si", "Si", "Si", "C", "C", "C", "C", "C", "C", "C", "C", "Si", "Si", "Si", "Si", "Si", "Si", "Si", "Si", "C", "C", "C", "C", "C", "C", "C", "C", "Si", "Si", "Si", "Si", "Si", "Si", "Si", "Si", "C", "C", "C", "C", "C", "C", "C", "C", "Si", "Si", "Si", "Si", "Si", "Si", "Si", "Si", "C", "C", "C", "C", "C", "C", "C", "C", "Si", "Si", "Si", "Si", "Si", "Si", "Si", "Si", "C", "C", "C", "C", "C", "C", "C", "C", "Si", "Si", "Si", "Si", "Si", "Si", "Si", "Si", "C", "C", "C", "C", "C", "C", "C", "C", "Si", "Si", "Si", "Si", "Si", "Si", "Si", "Si", "C", "C", "C", "C", "C", "C", "C", "C", "Si", "Si", "Si", "Si", "Si", "Si", "Si", "Si", "C", "C", "C", "C", "C", "C", "C", "C", "Si", "Si", "Si", "Si", "Si", "Si", "Si", "Si", "C", "C", "C", "C", "C", "C", "C", "C", "Ga", "Ga", "Ga", "Ga", "Ga", "Ga", "Au", "Au", "Au", "Au", "Au", "Au", "Ga", "Ga", "Ga", "Ga", "Ga", "Ga", "Au", "Au", "Au", "Au", "Au", "Au", "Ga", "Ga", "Ga", "Ga", "Ga", "Ga", "Au", "Au", "Au", "Au", "Au", "Au"], "cartesian_positions_angstrom": [[2.97, 7.182, -15.457], [2.37, 3.59, -15.458], [2.424, 10.644, -15.413], [0.352, 8.748, -14.789], [0.231, 5.376, -14.823], [4.843, 0.294, -14.365], [4.74, 3.214, -14.374], [1.712, 10.109, -12.932], [1.638, 4.124, -12.938], [2.827, 7.1, -12.885], [6.121, 7.052, -12.872], [3.076, 1.821, -12.807], [0.182, 1.789, -12.825], [4.305, 4.993, -12.664], [4.329, 9.157, -12.702], [1.544, 4.409, -10.454], [1.555, 9.803, -10.466], [6.146, 7.096, -10.422], [3.046, 7.101, -10.399], [0.002, 1.775, -10.397], [3.102, 1.776, -10.368], [4.618, 9.73, -10.344], [4.61, 4.469, -10.34], [1.524, 6.186, -9.788], [6.15, 3.554, -9.779], [0.031, 8.878, -9.788], [4.627, 0.86, -9.774], [1.549, 0.902, -9.761], [3.057, 8.874, -9.756], [3.08, 3.551, -9.754], [4.6, 6.247, -9.746], [1.533, 6.202, -7.886], [0.001, 3.552, -7.878], [0.014, 8.878, -7.884], [1.543, 0.891, -7.876], [3.069, 8.876, -7.87], [3.075, 3.551, -7.866], [4.609, 6.23, -7.864], [4.621, 0.875, -7.868], [6.146, 5.326, -7.252], [4.617, 2.656, -7.256], [1.538, 7.978, -7.252], [1.537, 2.664, -7.247], [3.074, 5.326, -7.248], [4.619, 8.001, -7.249], [0.008, 10.652, -7.252], [3.077, 10.654, -7.249], [6.152, 5.327, -5.353], [1.538, 7.987, -5.353], [0.003, -0.004, -5.353], [1.538, 2.664, -5.351], [3.075, 5.328, -5.352], [4.617, 7.995, -5.352], [3.077, 10.656, -5.352], [4.617, 2.661, -5.354], [4.614, 6.218, -4.724], [6.156, 8.881, -4.722], [4.617, 0.886, -4.724], [6.152, 3.552, -4.723], [1.537, 6.214, -4.721], [3.076, 8.88, -4.723], [1.539, 0.888, -4.722], [3.078, 3.551, -4.724], [4.615, 6.217, -2.831], [6.153, 8.882, -2.831], [4.615, 0.888, -2.831], [6.153, 3.553, -2.831], [1.538, 6.217, -2.831], [3.077, 8.882, -2.831], [1.538, 0.888, -2.831], [3.077, 3.553, -2.831], [3.077, 7.105, -2.204], [4.615, 9.77, -2.204], [3.077, 1.776, -2.204], [4.615, 4.441, -2.204], [6.153, 7.105, -2.204], [1.538, 9.77, -2.204], [6.153, 1.776, -2.204], [1.538, 4.441, -2.204], [3.077, 7.105, -0.317], [4.615, 9.77, -0.317], [3.077, 1.776, -0.317], [4.615, 4.441, -0.317], [6.153, 7.105, -0.317], [1.538, 9.77, -0.317], [6.153, 1.776, -0.317], [1.538, 4.441, -0.317], [6.153, 5.329, 0.307], [1.538, 7.993, 0.307], [0.0, 0.0, 0.307], [1.538, 2.664, 0.307], [3.077, 5.329, 0.307], [4.615, 7.993, 0.307], [3.077, 10.658, 0.307], [4.615, 2.664, 0.307], [6.153, 5.329, 2.2], [1.538, 7.993, 2.2], [0.0, 0.0, 2.2], [1.538, 2.664, 2.2], [3.077, 5.329, 2.2], [4.615, 7.993, 2.2], [3.077, 10.658, 2.2], [4.615, 2.664, 2.2], [3.077, 7.105, 2.831], [4.615, 9.77, 2.831], [3.077, 1.776, 2.831], [4.615, 4.441, 2.831], [6.153, 7.105, 2.831], [1.538, 9.77, 2.831], [6.153, 1.776, 2.831], [1.538, 4.441, 2.831], [3.079, 7.102, 4.725], [4.617, 9.765, 4.724], [3.078, 1.773, 4.723], [4.616, 4.438, 4.722], [6.154, 7.101, 4.724], [1.541, 9.764, 4.722], [6.154, 1.771, 4.725], [1.54, 4.438, 4.725], [4.617, 6.211, 5.351], [6.156, 8.874, 5.348], [4.614, 0.883, 5.35], [6.153, 3.548, 5.345], [1.54, 6.213, 5.351], [3.079, 8.877, 5.349], [1.542, 0.879, 5.346], [3.08, 3.548, 5.348], [3.083, 3.548, 7.241], [0.003, 8.87, 7.242], [1.545, 0.871, 7.239], [6.153, 3.544, 7.236], [3.081, 8.872, 7.242], [4.617, 6.207, 7.247], [4.614, 0.877, 7.245], [1.542, 6.21, 7.246], [1.541, 2.653, 7.833], [0.0, -0.012, 7.848], [4.615, 7.982, 7.862], [0.005, 5.314, 7.867], [4.618, 2.652, 7.871], [1.548, 7.987, 7.866], [3.077, 5.322, 7.871], [3.083, 10.64, 7.883], [1.544, 2.647, 9.713], [0.001, 10.636, 9.74], [4.621, 7.983, 9.764], [4.616, 2.643, 9.784], [0.01, 5.319, 9.776], [1.546, 7.989, 9.776], [3.074, 5.329, 9.781], [3.086, 10.628, 9.81], [0.014, 3.524, 10.341], [6.157, 8.877, 10.337], [1.536, 0.878, 10.318], [4.63, 0.865, 10.384], [4.625, 6.201, 10.364], [3.07, 3.54, 10.337], [1.533, 6.217, 10.386], [3.09, 8.856, 10.419], [1.371, 1.083, 12.241], [4.778, 6.27, 12.346], [4.741, 0.798, 12.379], [6.058, 8.693, 12.319], [2.84, 3.571, 12.279], [1.427, 6.555, 12.377], [6.252, 3.533, 12.51], [3.336, 8.668, 12.669], [3.004, 5.424, 13.969], [3.043, 1.685, 14.003], [0.475, 10.375, 14.089], [6.07, 5.388, 14.523], [4.324, 3.48, 15.246], [4.038, 10.22, 15.073], [4.099, 7.446, 15.199], [1.652, 8.816, 15.931], [1.541, 1.631, 16.102], [1.906, 5.298, 16.269], [6.018, 7.049, 16.887], [5.944, 10.459, 16.826], [6.162, 3.602, 17.004], [2.777, 7.196, 17.777], [2.95, 10.548, 17.685], [2.966, 3.362, 17.708], [4.78, 8.759, 18.433], [4.846, 1.683, 18.229], [4.643, 5.331, 18.349], [0.72, 7.004, 19.486], [0.965, 10.552, 19.258], [1.072, 3.504, 19.445], [2.778, 8.724, 20.255], [2.92, 1.676, 20.225], [2.773, 5.474, 20.256], [5.757, 8.968, 20.858], [5.888, 1.678, 20.584], [5.633, 5.053, 20.812]]}}], "notes_on_the_results": {"notes": ["the search could add or remove atoms at the chemical potentials given, as if from a reservoir, and the interface energy includes what that gained; had the two crystals been their only source, with pure elements left over, the same cells would give 1.67 J/m², or less if those elements reacted in turn"]}, "run_times": ["structure search with the learned potential PET-MAD, 2 runs (195 to 210 atoms): 1,133 to 1,247 s each on 16 vCPUs (AMD EPYC).", "r²SCAN relaxation in our DFT code, 2 runs (195 to 210 atoms): 236 to 572 s each on 16 vCPUs (Intel Xeon).", "r²SCAN single point in our DFT code (210 atoms): 1,481 s on 16 vCPUs (Intel Xeon).", "r²SCAN single point in our DFT code (195 atoms): 484 s on 16 vCPUs (Intel Xeon)."]}